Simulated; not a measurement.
{"formula": "Cu2BCl6", "space_group": "Ibam", "property": "electric field gradients and quadrupole couplings", "method": {"name": "r²SCAN+U+rVV10 (U = 3 eV on Cu)", "program": "dft", "known_error": "In our tests on 74 crystals, none a known magnet or with a U, 83 quadrupole couplings lay typically 10% from the measured ones, but small ones can be far off, and in four salts with nearly degenerate d orbitals Fe's Mössbauer splittings were mostly 1.6 to 3 times too large."}, "notes": ["The gradients are for atoms at rest. Vzz is the tensor's principal value of largest size. A coupling is the size of eQVzz/h, for the isotope's tabulated quadrupole moment Q (Stone, IAEA, INDC(NDS)-0833, 2021). A site's number counts its element's sites in the structure's order.", "The gradients are those of the magnetic state, whose order, uneven filling of the orbitals or slight distortion can give a site a gradient or an asymmetry that the structure's symmetry forbids. Where it makes a site's atoms differ, the largest is given. An NQR line leaves out the hyperfine field of that order, which would split it.", "The remaining notes are on the crystal's structure and ground state.", "r²SCAN+U+rVV10 can choose the wrong magnetic order, or give one to a crystal that really has none."], "caution": "Some of these results are doubtful; see the notes after them.", "structure": {"cell": {"a": 6.237, "b": 11.734, "c": 11.431}, "sites": [["Cu", "8j", 0.0052, 0.1758, 0], ["B", "4a", 0, 0, 0.25], ["Cl", "8j", 0.1456, 0.6532, 0], ["Cl", "16k", 0.1805, 0.0906, 0.34]], "relaxed_in": "r²SCAN+U+rVV10 (U = 3 eV on Cu)", "starting_structure": "a calculated one from the Alexandria database"}, "values": {"sites": {"Cu": {"Vzz_1e21_V_per_m2": 10.6, "asymmetry": 0.25, "Vzz_axis": "towards a neighbouring Cl", "isotope": "63Cu", "quadrupole_coupling_size_MHz": 56.1, "highest_NQR_line_MHz": 28.4}, "B": {"Vzz_1e21_V_per_m2": 0.03}, "Cl1": {"Vzz_1e21_V_per_m2": -13.7, "asymmetry": 0.78, "isotope": "35Cl", "quadrupole_coupling_size_MHz": 27.0, "highest_NQR_line_MHz": 14.8}, "Cl2": {"Vzz_1e21_V_per_m2": 20.8, "asymmetry": 0.49, "isotope": "35Cl", "quadrupole_coupling_size_MHz": 41.2, "highest_NQR_line_MHz": 21.4}}}, "ground_state": {"method": "r²SCAN+U+rVV10", "program": "dft", "energy_above_hull_meV_per_atom": 80, "magnetic_order": "antiferromagnetic", "kind_of_order_is_decided_in_this_method": false}, "notes_on_the_results": {"notes": ["By Löwdin's projections, Cu's d orbitals hold 9.64 electrons, and dxy + dx²−y² − (dxz + dyz)/2 − dz² is +0.28, with z along the axis of Vzz. These counts move charge from anions to cations, so they compare only between sites with like neighbours, and to about 0.03 electron. A positive imbalance makes Vzz more positive, but uneven p orbitals, which aren't counted, often outweigh it.", "At B, Cl1 and Cl2, a coarser mesh of k-points may change the gradient by up to a quarter, or by 0.04 × 10²¹ V/m² where it is small.", "At B the asymmetry comes out as 0.55, and 11B's coupling and highest NQR line as 0.025 and 0.013 MHz. Only Vzz is given as a value, and it shows only that the gradient is near zero, since in a metal so small a one may be mostly the k-mesh's noise.", "The remaining notes are on the crystal's structure and ground state.", "The crystal's relaxation began in space group C2/c with 18 atoms in the primitive cell, and ended within 0.03 Å of the higher symmetry of space group Ibam.", "The magnetic order is undecided, since the lowest states are too close to rank with confidence.", "The electrons with a U may settle in several states, and this is the lowest that a search found in this cell.", "The crystal comes out as a metal with its U, which suits insulators: a U favours moments, and an order of charges or orbitals that would open a gap can be missed."]}, "run_times": {"this_property": ["r²SCAN+U+rVV10 single point with electric field gradients, 2 runs (18 atoms, spin-polarised): 1.9 min (245 k-points) and 5.1 min (486 k-points) on 16 vCPUs (Intel Xeon).", "r²SCAN+U+rVV10 single point (18 atoms, 245 k-points, spin-polarised): 4.0 min on 16 vCPUs (Intel Xeon).", "Together these used 2.9 vCPU-hours."]}}